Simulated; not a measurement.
{"formula": "CaMgSbI", "space_group": "R-3m", "property": "effective masses", "method": {"name": "r²SCAN+rVV10 without spin–orbit coupling or phonons, as the bare bands' conductivity masses, averaged over each edge's carriers at 300 K", "program": "The DFT code and BoltzTraP2 26.3.1", "known_error": "In our tests against HSE06 with spin–orbit coupling, r²SCAN's mean masses were 8% off for the electrons of 12 semiconductors and 13% off for the holes of nine, which were mostly too light."}, "notes": ["A carrier's mass is the harmonic mean over directions.", "The distance to the next band is the least at one k-point, among the states within 0.1 eV of the edge.", "Spin–orbit coupling on its heavy atoms can change the masses markedly.", "Spin–orbit coupling splits a degenerate valence top, and can make the holes' density-of-states mass lighter.", "Values are capped at 50 mₑ. A heavier mass is only rough, and the interpolation's noise can make it far too light.", "Coordinates of k are in the reciprocal axes of the conventional cell.", "The remaining notes are on the crystal's structure and ground state.", "The gap in r²SCAN+rVV10 is typically 20 to 30% too narrow, by our tests.", "With spin–orbit coupling a gap in r²SCAN+rVV10 is usually too narrow, so it needn't be nearer the real one than the gap without."], "values": {"electron_mass_mₑ": 0.39, "electron_masses_by_direction_mₑ": {"in the ab plane": 0.28, "along c": 2.4}, "electron_density_of_states_mass_mₑ": 1.4, "effective_density_of_conduction_states_at_300_K_per_cm3": 4.2e+19, "conduction_bottom_at": "zone-boundary point k = (0, 0.5, 1)", "distance_to_the_next_conduction_band_eV": 0.36, "hole_mass_mₑ": 0.92, "hole_masses_by_direction_mₑ": {"in the ab plane": 0.62, "along c": "over 50"}, "hole_density_of_states_mass_mₑ": 2.1, "effective_density_of_valence_states_at_300_K_per_cm3": 7.5e+19, "valence_top_at": "Γ", "distance_to_the_next_valence_band_eV": 0.0}, "structure": {"cell": {"a": 4.604, "c": 43.21}, "sites": [["Ca", "6c", 0, 0, 0.088], ["Mg", "6c", 0, 0, 0.3106], ["Sb", "6c", 0, 0, 0.378], ["I", "6c", 0, 0, 0.2061]], "relaxed_in": "r²SCAN+rVV10", "starting_structure": "a calculated one from the Alexandria database"}, "ground_state": {"method": "r²SCAN+rVV10", "program": "dft", "energy_above_hull_meV_per_atom": 7, "magnetic_order": "none"}, "notes_on_the_results": {"notes": ["Holes, whose edge lies at Γ: 0.62 mₑ in the ab plane and 57 along c, with a harmonic mean of 0.92. Their density-of-states mass, with all bands and valleys, is 2.07 mₑ. Two bands meet at the edge, to within 5 meV."]}, "run_times": {"this_property": ["r²SCAN+rVV10 single point with band energies (8 atoms, 49 k-points, bands at 30 k-points): 8 s on 4 vCPUs (AMD EPYC).", "r²SCAN+rVV10 single point with band energies, 5 runs (8 atoms, 49 k-points): from 6 s (bands at 248 k-points) to 14 s (bands at 146 k-points) on 16 vCPUs, summing to 45 s.", "BoltzTraP2, band interpolation and Boltzmann transport (8 atoms, 7 bands, 637 irreducible k-points): 22 s on 4 vCPUs (AMD EPYC).", "Together these used 14 vCPU-minutes."]}}